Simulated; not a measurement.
{"step": "TaI5* → TaI4* + I*", "covered_by": "CH3*, 10 in the cell, or 6.5 a nm²", "face": "TaSi₂(10-12)", "about": "Part of a network of reactions for the thermal atomic layer deposition of TaSi2 on itself. The slab was cut from the crystal at rev-vdW-DF2's lattice (a = 4.800, c = 6.586 Å), and is 7.6 Å thick, with its lowest 52% of atoms held and Si outermost. In rev-vdW-DF2 it had the lowest surface energy of 24 endings of 6 low-index faces that aren't polar, each in its smallest cell, at chemical potentials midway between those of the film's equilibria with its two neighbouring solids. In rev-vdW-DF2's tests of this slab with Cl, CO and an adatom, a finer k-mesh than the energies' moved an energy of adsorption by up to 0.009 eV (0.6%), a wider cell (where the site was the same) by 0.01 eV (0.7%), and more held layers by 0.06 eV (3.8%), where the percentages are of those energies' mean size.", "method": "Plane-wave PAW DFT in our DFT code. rev-vdW-DF2 made the structures and vibrations, from starts that learned potentials proposed, and r²SCAN+rVV10, optB88-vdW and RPBE are single points on those structures. optB88-vdW is close kin to rev-vdW-DF2, so their agreement shows little. RPBE has no dispersion, so it binds large fragments too weakly, to the slab and to each other. A star marks what is adsorbed. Energies are electronic, with no zero-point energy unless they say so. PET-MAD ran with D3 dispersion. The slab is Ta27Si60, with its lowest 45 atoms held, in a cell of 1.53 nm² by 30 Å, with a dipole correction. Its k-mesh is 2×2 shifted for structures and 3×3 shifted for energies, which are extrapolated from a Gaussian smearing of 0.2 eV. Each energy had a search for lower electronic states. rev-vdW-DF2's also tested for a magnet, and the other methods have spin only where it found one. In a bond or a structure the slab's atoms are marked (s) and the layer's (l), and z is from the slab's highest atom under the layer alone. Atoms count as bonded within 1.22 times the sum of their covalent radii plus 0.1 Å, and hollows of different stacking aren't told apart. Wavenumbers are with the slab held still, so by the reduced mass the stretch of a bond to one of its atoms is too low, by up to about half where that atom is much the lighter. The layer is held still too, so the stretch of a heavy atom's bond to one of its light atoms can be several times too low. The layer's copies are spectators, and whatever the equation names is added to them. Every structure has that same count, which stay whole on the slab but are arranged anew, and its energy is taken against the layer alone, as its own search arranged it, which needn't be the lowest way. What is added can squeeze the spectators into the rest of a small cell, which can cost more than on a wide face at this coverage. Only a metal atom that is added, bare or in a complex, may bond to spectators, and not if one of its ligands is their like. Any other bond to one counts as another species, and so as another step. Whether such a layer would form, or last at a process's temperature, isn't tested here. Each reactant and product is at its lowest found, in a cell of its own with the whole layer. But TaI5* was sought by landing the free molecule, so a lower form may lie behind a barrier. A path may pass through such a form, and the values still count from the given one.", "the_layer_alone_in_rev-vdW-DF2": {"copies_by_their_bonds": {"C to 1 Si": 6, "C to 1 Si and 1 Ta; H to 1 Ta": 4}, "it_rebuilds_the_face": "It moves atoms of the slab by up to about 0.9 Å."}, "search": "The learned potential PET-MAD began 18 scans and 40 guesses with the bonds half made, tried tops in 64 further arrangements of the spectators, and refined the lowest. A further search put DFT's top on the clean face among the spectators. DFT tried only the lowest few paths, and a lower one may exist. Moves between sites, of the spectators too, are taken to be faster than the step.", "known_errors": ["Against 15 barriers of small molecules on Ru, Rh, Ir and NiAl, derived from measurements (three are those of functionals that match molecular beams, one of them RPBE), the mean absolute error was 0.41 eV (46% of the mean size) in rev-vdW-DF2, 0.50 (55%) in r²SCAN+rVV10, 0.35 (39%) in optB88-vdW and 0.16 (18%) in RPBE. On average rev-vdW-DF2 put the 7 from the gas 0.56 eV (77%) too low, the 5 splittings on the surface 0.29 eV (31%) too low and the 3 recombinations 0.28 eV (22%) too high. In rev-vdW-DF2, 29 differences between them of over 0.2 eV (0.87 on average) were 58% off, and 86% had the right sign. So rev-vdW-DF2 missed our pass mark (0.2 eV and 25%, with differences under 50% off and 85% right in sign). RPBE met it. Trends between faces are barely tested. No measured case had a halogen, a precursor or a large ligand, or was on Mo or a silicide.", "In all 26 whole reactions that were checked against tabulated enthalpies (of metal halides, carbonyls and RuO₄), all four methods put the way from the gaseous precursor to the film too far uphill, by a mean 1.6 to 1.9 eV a molecule (47% to 57% of the mean size). Their spread doesn't show this error, and how it's shared among the steps is unknown.", "That check is of clean faces. Among spectators only two values were checked, water's binding among O on Ru and CO's barrier to burning among O on Rh (with 0.44 of a layer, against the measured 0.5), and the mean absolute error was 0.18 eV (20% of the mean size) in rev-vdW-DF2, 0.33 (37%) in r²SCAN+rVV10, 0.18 (21%) in optB88-vdW and 0.27 (30%) in RPBE. These are too few for a pass.", "A lower arrangement may exist. A fragment that is no step's reactant has seldom had such a start.", "Of 161 random states and tops on covered faces, a search twice as long from another seed found one lower by over 0.1 eV for 29 (18%), by 1.12 eV at most, and only a higher one for 25. It found one for 1 of the 2 that had none.", "In 14 random cases with no spin in the narrower cells, VASP's r²SCAN+rVV10 gave the saddles' heights over their two ends within 0.008 eV of this program's on average (1.0% of their mean size), and 0.04 eV at worst."], "outcome": "The top is a saddle that was converged on DFT's forces, with a negative curvature along its mode. DFT relaxations from its two sides gave the structures before and after it. Those could stop at 0.05 eV/Å, so either may be a shelf and no true minimum.", "top_above_the_reactants_eV": {"covered": {"rev-vdW-DF2": 0.28, "r²SCAN+rVV10": 0.2, "optB88-vdW": 0.29, "RPBE": 0.31, "range": "0.11 eV, 41% of their mean size (0.09 eV without RPBE)"}, "clean": {"rev-vdW-DF2": 0.16, "r²SCAN+rVV10": 0.17, "optB88-vdW": 0.12, "RPBE": 0.13}}, "top_above_the_free_molecule_eV": {"covered": {"rev-vdW-DF2": -0.64, "r²SCAN+rVV10": -0.92, "optB88-vdW": -0.89, "RPBE": 0.59, "range": "1.51 eV, 199% of their mean size (0.28 eV without RPBE)", "signs": "differ, but only by RPBE's"}, "clean": {"rev-vdW-DF2": -2.68, "r²SCAN+rVV10": -2.73, "optB88-vdW": -2.49, "RPBE": -0.68}}, "rise_of_the_top_from_the_clean_face_eV": {"rev-vdW-DF2": 2.04, "r²SCAN+rVV10": 1.81, "optB88-vdW": 1.6, "RPBE": 1.26, "range": "0.78 eV, 46% of their mean size (0.44 eV without RPBE)", "signs": "agree"}, "rates": {"about": "By transition-state theory, at kT/h over the highest in free energy of the top and the two sides, with no tunnelling, diffusion or count of equivalent paths. Where two fragments meet, a constant is per site, and is to be multiplied by both coverages. The adsorbate's atoms vibrate harmonically on a rigid slab, with imaginary modes and those under 50 cm⁻¹ raised to that, which understates the entropy of what is loosely bound. They leave out the layer's own vibrations and the entropy of its arrangements. The products apart have no energy here, so no rise to them is counted.", "°C": [200, 300, 400], "forward": {"rev-vdW-DF2_zero_point_change_to_the_top_eV": 0.0, "rev-vdW-DF2_prefactor_over_the_top_at_300_°C_per_s": "3.3e+12", "log10_rate_constant_per_s": {"rev-vdW-DF2": [9.6, 10.1, 10.5], "r²SCAN+rVV10": [10.5, 10.8, 11.1], "optB88-vdW": [9.5, 10.0, 10.4], "RPBE": [9.2, 9.8, 10.2], "range": [1.3, 1.0, 0.9], "range_without_RPBE": [1.0, 0.8, 0.7]}}, "from_the_gas": {"about": "Of an ideal gas that is trapped at every collision, and then either leaves or takes this step, on 15 sites a nm². It assumes a free way to where the path begins, which may be a ready hole in the layer, so the real chance may be orders of magnitude lower.", "collisions_per_site_and_s_at_10_Pa": [2800.0, 2600.0, 2400.0], "log10_chance_per_collision_if_the_way_in_is_free": {"rev-vdW-DF2": [0.0, -0.3, -0.7], "r²SCAN+rVV10": [0.0, 0.0, 0.0], "optB88-vdW": [0.0, 0.0, 0.0], "RPBE": [-12.1, -10.8, -9.8], "range": [12.1, 10.8, 9.8], "range_without_RPBE": [0.0, 0.3, 0.7]}}}, "in_rev-vdW-DF2": {"apart": {"TaI5*": "it lies clear of the slab"}, "along_the_path": {"before": {"eV_against_the_top_on_the_structures_mesh": -0.09, "parting_Ta1–I6_Å": 2.93, "bonded": "I to 1 Ta"}, "top": {"eV_against_the_top_on_the_structures_mesh": 0.0, "parting_Ta1–I6_Å": 3.81, "bonded": "I to 1 Si and 1 Ta"}, "after": {"eV_against_the_top_on_the_structures_mesh": 0.0, "parting_Ta1–I6_Å": 4.13, "bonded": "I to 1 Si and 1 Ta"}}, "at_the_top": {"bonds_to_the_slab_Å": {"I6–Ta(s)": [2.96], "I6–Si(s)": [3.13]}, "own_bonds_Å": {"Ta1–I2": 2.64, "Ta1–I3": 2.64, "Ta1–I4": 2.64, "Ta1–I5": 2.62}, "bader_charge_e": -0.54, "bader_charges_e": {"Ta1": 1.51, "I2": -0.39, "I3": -0.41, "I4": -0.41, "I5": -0.37, "I6": -0.48}, "work_function_eV": {"the_layer_alone": 3.65, "with_it": 4.29}, "moment_of_the_cell_μB": 1.06, "wavenumbers_cm-1": "10i 7 10 11 22 24 40 43 44 56 57 58 87 100 157 204 210 212", "to_the_nearest_spectators_Å": ["I6–H(l) 2.93", "I6–H(l) 2.98", "I6–H(l) 3.20"], "structure_Å": "Ta1 0.00 0.00 5.41; I2 -0.13 2.62 5.17; I3 2.18 -1.16 4.49; I4 -2.22 -1.28 4.77; I5 0.17 -0.36 8.00; I6 -0.34 0.72 1.68; Ta(s) 0.20 0.64 -1.23; Si(s) -2.23 -0.39 -0.55; H(l) -0.21 -2.20 1.88; H(l) -2.27 -1.54 1.69; H(l) -2.07 3.34 1.08"}}, "notes": ["TaI5* is bound differently on the clean face (Ta to 5 Si and 2 Ta; I to 1 Si (×2); I to 1 Ta (×2)), so the two faces' values are of unlike states.", "On the clean face, the saddle's mode hardly changes the reacting Ta–I distance, so it's mainly another motion, such as a turn, a slide or an approach to the slab.", "The two faces' tops are bound in unlike ways, so their difference includes a change of path.", "In RPBE the reactant lies above the free molecule at this structure, so barriers and rates from that state mean little there."], "doubts": ["The barrier to getting through the layer from the gas has no estimate here, and may be what limits this step.", "Some of these results are doubtful; see the notes after them."], "notes_on_the_results": {"doubts": ["TaI5*, with the layer, moves an atom of the slab by about 1.21 Å, so it doesn't simply lie on the face as that was cut.", "In rev-vdW-DF2 1 of 6 starts of TaI5* didn't stay as they were. The lowest of those moved an atom of the surface by 1.9 Å, 2.05 eV above the given state.", "In rev-vdW-DF2 1 of 5 starts of TaI5* on the clean face didn't stay as they were. The lowest of those became TaI4* + I*, 0.22 eV above the given state, which may be short-lived.", "The top, with the layer, moves an atom of the slab by about 1.16 Å, so it doesn't simply lie on the face as that was cut."]}, "run_times": ["a search for a fragment's layers with the learned potential PET-MAD (167 atoms): 6,184 s on 16 vCPUs (AMD EPYC).", "anneals by molecular dynamics, and relaxations with a learned potential, and not DFT (127 atoms): 109 s on one shared H100.", "relaxations with a learned potential, and not DFT (127 atoms): 2 s on one shared H100.", "rev-vdW-DF2 relaxation of a slab in our DFT code, 5 runs (127 atoms): 189 to 971 s each on 16 vCPUs (AMD EPYC, Intel Xeon).", "rev-vdW-DF2 single point on a slab in our DFT code, with a search for lower electronic states, 3 runs (127 atoms): 64 to 582 s each on 16 vCPUs (AMD EPYC, Intel Xeon).", "a search for a fragment's poses with the learned potential PET-MAD (93 atoms): 1,154 s on 16 vCPUs (AMD EPYC).", "a search for a step's saddles with the learned potential PET-MAD, 3 runs (93 to 133 atoms): 589 to 3,263 s each on 16 vCPUs (AMD EPYC, Intel Xeon).", "a search for a fragment's poses among spectators with the learned potential PET-MAD (133 atoms): 1,933 s on 16 vCPUs (AMD EPYC).", "rev-vdW-DF2 search for a saddle and its ends in our DFT code, with the learned potential PET-MAD choosing the steps (133 atoms): 22,450 s on 16 vCPUs (Intel Xeon).", "r²SCAN+rVV10 single point on a slab in our DFT code, with a search for lower electronic states (127 atoms): 241 s on 16 vCPUs (AMD EPYC).", "optB88-vdW single point on a slab in our DFT code, with a search for lower electronic states (127 atoms): 122 s on 16 vCPUs (AMD EPYC).", "RPBE single point on a slab in our DFT code, with a search for lower electronic states (127 atoms): 73 s on 16 vCPUs (AMD EPYC).", "rev-vdW-DF2 single point on a slab in our DFT code, with a search for lower electronic states (133 atoms): 778 s on 32 vCPUs (Intel Xeon).", "r²SCAN+rVV10 single point on a slab in our DFT code, with a search for lower electronic states (133 atoms): 1,931 s on 32 vCPUs (Intel Xeon).", "optB88-vdW single point on a slab in our DFT code, with a search for lower electronic states (133 atoms): 235 s on 32 vCPUs (AMD EPYC).", "RPBE single point on a slab in our DFT code, with a search for lower electronic states (133 atoms): 658 s on 32 vCPUs (Intel Xeon).", "rev-vdW-DF2 force constants of an adsorbate by finite differences in our DFT code (133 atoms): 5,280 s on 16 vCPUs (Intel Xeon)."]}